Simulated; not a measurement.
{"formula": "AgCuIn2S4", "space_group": "I-42m", "property": "Bader charges", "method": {"name": "r²SCAN, with Bader's analysis of the density", "program": "our DFT code", "known_error": "In our tests on over 100 crystals, our DFT code's and VASP's mean charges of an element differed by 0.01 e in the median, and by about 0.3 e at most, in perchlorates, where our DFT code's match a calculation with all the electrons."}, "notes": ["A Bader charge is not an oxidation state: in a salt it's usually smaller, and in an alloy it also counts how the atoms share the space.", "Our own script averages the atoms' charges, and gives any maximum of the density on a bond between two like atoms of a non-metal or metalloid to those atoms.", "The remaining notes are on the crystal's structure and ground state.", "r²SCAN puts Cu's and Ag's filled d levels too high, so such a compound's gap is typically 0.6 to 1.1 eV too narrow, and can close."], "structure": {"cell": {"a": 5.681, "c": 11.296}, "sites": [["Ag", "2a", 0, 0, 0], ["Cu", "2b", 0, 0, 0.5], ["In", "4d", 0, 0.5, 0.25], ["S", "8i", 0.2316, 0.2316, 0.3803]], "relaxed_in": "r²SCAN", "starting_structure": "a calculated one from the Alexandria database"}, "values": {"mean_charges_e": {"Ag": 0.4, "Cu": 0.54, "In": 1.33, "S": -0.9}, "mean_basin_volumes_Å3": {"Ag": 22.2, "Cu": 14.2, "In": 19.1, "S": 26.9}}, "ground_state": {"method": "r²SCAN", "program": "our DFT code", "energy_above_hull_meV_per_atom": 6, "magnetic_order": "none"}, "run_times": {"this_property": ["Our DFT code, r²SCAN single point with Bader charges (8 atoms, 200 k-points): 14 s on 4 vCPUs (AMD EPYC)."]}}